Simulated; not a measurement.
{"formula": "Ce(HPO3)2", "space_group": "P-3m1", "property": "Bader charges", "method": {"name": "r²SCAN+rVV10, with Bader's analysis of the density", "program": "our DFT code", "known_error": "In our tests on over 100 crystals, our DFT code's and VASP's mean charges of an element differed by 0.01 e in the median, and by about 0.3 e at most, in perchlorates, where our DFT code's match a calculation with all the electrons."}, "notes": ["A Bader charge is not an oxidation state: in a salt it's usually smaller, and in an alloy it also counts how the atoms share the space.", "Our own script averages the atoms' charges, and gives any maximum of the density on a bond between two like atoms of a non-metal or metalloid to those atoms.", "The remaining notes are on the crystal's structure and ground state.", "The gap in r²SCAN+rVV10 is typically 20 to 30% too narrow, by our tests."], "structure": {"cell": {"a": 5.748, "c": 5.186}, "sites": [["Ce", "1a", 0, 0, 0], ["H", "2d", "1/3", "2/3", 0.4056], ["P", "2d", "1/3", "2/3", 0.6755], ["O", "6i", 0.1867, 0.8133, 0.7616]], "relaxed_in": "r²SCAN+rVV10", "starting_structure": "a measured one from the Crystallography Open Database"}, "values": {"mean_charges_e": {"Ce": 2.6, "H": -0.56, "P": 3.67, "O": -1.47}, "mean_basin_volumes_Å3": {"Ce": 16.0, "H": 9.9, "P": 3.7, "O": 17.5}}, "ground_state": {"method": "r²SCAN+rVV10", "program": "our DFT code", "energy_above_hull_meV_per_atom": 120, "magnetic_order": "none"}, "notes_on_the_results": {"notes": ["The remaining notes are on the crystal's structure and ground state.", "Its volume ends 6% smaller and its cell's c ends 8% shorter than in the measured structure from which it began. The calculation leaves out thermal and zero-point expansion."]}, "run_times": {"this_property": ["Our DFT code, r²SCAN+rVV10 single point with Bader charges (11 atoms, 336 k-points): 17 s on 4 vCPUs (AMD EPYC)."]}}